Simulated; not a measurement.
{"material": "monolayer BiOBr on Rh(111)", "family": "contacts to monolayer semiconductors", "design": {"channel": "BiOBr", "contact": "Rh", "face": null}, "system": "monolayer BiOBr on Rh(111)", "channel": "BiOBr", "contact": "Rh", "contact_structure": "fcc", "contact_face": "(111)", "method": "One unstrained sheet on a slab of the contact, relaxed in r²SCAN+rVV10 by our DFT code, with 0.1 eV of Gaussian smearing, from a structure that the learned potential PET-MAD had chosen and relaxed. The Fermi level and the electrostatic potential are from r²SCAN+rVV10 single points in our DFT code. The work of separation is from r²SCAN+rVV10 single points on the whole and its two parts, in our DFT code. The free sheet's HSE06 band edges, from our DFT code, with spin–orbit shifts from HSE06 runs with and without the coupling in our DFT code, are placed by the electrostatic potential at the sheet's innermost atoms. The values are the cells' weighted mean. The check against measurements used spin–orbit shifts from r²SCAN+rVV10 in VASP, and wasn't repeated with the shifts that are used here.", "check_against_measurements": {"summary": "Against published spectra of 18 monolayers on clean conductors (such as those of Bruix et al.), hole barriers were 0.20 eV off (root mean square, and 0.64 at worst), and the change from one channel to another 0.13 eV off, while three monolayer transistors' electron barriers (Xing et al. and Liu et al.) were 0.16 to 0.63 eV under the calculated ones. The change from one contact to another is much less sure: in those spectra it was 0.23 eV off, no better than predicting no change (0.20), and in devices, mostly of thicker flakes that were calculated as one sheet, it was 0.34 eV off against 0.42, a gain that rests on one laboratory's series, with only 5 of 14 large calculated changes measured at half their size or more. One more measured contact gave no result, as its relaxation didn't settle. A later comparison, with one spectrum each of MoSSe, WSSe, PtTe₂, phosphorene, arsenene and PbI₂ (such as that of Sakano et al.), was worse: their hole barriers were 0.38 eV off (0.73 for phosphorene), and a change of channel 0.41 eV, against 0.73 for predicting none. Beyond those, only the dichalcogenides of Mo and W, PtSe₂, InSe and GaSe were compared. The other properties, the metallic compounds and most of the other contacts weren't.", "properties": {"electron barrier": {"bar": "missed, with an error of 0.23 eV in a change of contact in spectra, against 0.20 for predicting no change, though it met the bar in devices and, over all the spectra, for a change of channel", "least_change_taken_as_resolved": "0.45 eV"}, "hole barrier": {"bar": "missed, with an error of 0.23 eV in a change of contact in spectra, against 0.20 for predicting no change, though it met the bar in devices and, over all the spectra, for a change of channel", "least_change_taken_as_resolved": "0.45 eV"}}, "failed": {"a barrier's change between two contacts, against spectra": "an error in a change of 0.23 eV, against a bar of 0.40 and 0.20 for predicting no change, though it beat that against devices"}}, "limits": "This is an ideal, clean and static contact to an undoped sheet, unlike a metal that is evaporated straight onto one. The free sheet's edges are moved rigidly, which leaves out the contact's screening of the gap and the mixing of their states. Barriers read from transistors can be far lower. Only pure Fe, Co and Ni have spin, and no charge density wave is looked for, though a contact's free top layer can relax into one. The sheet can shift one thin slab's work function by up to about 0.3 eV.", "caution": "Some of these results are doubtful; see the notes after them.", "definitions": "The electron barrier is the sheet's conduction edge less the Fermi level, and the hole barrier the Fermi level less its valence edge. The spacing is between the two facing planes of atoms. The work of separation parts the two without letting either relax.", "free_sheet": {"structure": "matlockite type", "lattice_A": [3.898, 3.898], "ionisation_energy_eV": 7.879, "electron_affinity_eV": 4.886}, "values": {"electron_barrier_eV": -0.429, "hole_barrier_eV": 3.422, "work_function_of_slab_underside_eV": 5.23, "vacuum_level_change_on_adding_sheet_eV": -0.733, "rigid_work_of_separation_J_per_m2": 0.626, "spacing_between_outer_planes_A": 2.556}, "cells": [{"contact_thickness": "4 planes", "contact_strains": [0.0293, -0.0095], "area_A2": 75.99, "weight": 0.5, "values": {"electron_barrier_eV": -0.432, "hole_barrier_eV": 3.425, "work_function_of_slab_underside_eV": 5.199, "vacuum_level_change_on_adding_sheet_eV": -0.705, "rigid_work_of_separation_J_per_m2": 0.618, "spacing_between_outer_planes_A": 2.554}, "largest_force_eV_per_A": 0.008, "structure_from_learned_potential": {"cell_A": [[3.898, 3.898, 0.0], [-11.695, 7.797, 0.0], [0.0, 0.0, 28.843]], "symbols": ["Bi", "Br", "Bi", "O", "O", "Br", "Bi", "Br", "Bi", "O", "O", "Br", "Bi", "Br", "Bi", "O", "O", "Br", "Bi", "Br", "Bi", "O", "O", "Br", "Bi", "Br", "Bi", "O", "O", "Br", "Rh", "Rh", "Rh", "Rh", "Rh", "Rh", "Rh", "Rh", "Rh", "Rh", "Rh", "Rh", "Rh", "Rh", "Rh", "Rh", "Rh", "Rh", "Rh", "Rh", "Rh", "Rh", "Rh", "Rh", "Rh", "Rh", "Rh", "Rh", "Rh", "Rh", "Rh", "Rh", "Rh", "Rh", "Rh", "Rh", "Rh", "Rh", "Rh", "Rh", "Rh", "Rh", "Rh", "Rh", "Rh", "Rh", "Rh", "Rh"], "positions_A": [[-6.874, 12.019, 20.242], [-4.915, 13.949, 21.834], [-4.937, 13.98, 17.734], [-6.88, 13.967, 18.982], [-4.933, 12.016, 18.95], [-6.948, 12.023, 16.038], [-2.981, 8.125, 20.204], [-1.036, 10.078, 21.803], [-1.024, 10.065, 17.709], [-2.969, 10.077, 18.922], [-1.026, 8.121, 18.932], [-2.901, 8.094, 16.036], [-2.975, 12.019, 20.21], [-1.014, 13.956, 21.808], [-1.04, 13.982, 17.714], [-2.978, 13.976, 18.944], [-1.026, 12.029, 18.92], [-3.018, 12.105, 16.04], [0.91, 4.219, 20.255], [2.861, 6.17, 21.843], [2.863, 6.165, 17.76], [0.911, 6.163, 18.972], [2.862, 4.217, 18.981], [0.939, 4.235, 16.054], [0.913, 8.126, 20.231], [2.848, 10.083, 21.825], [2.878, 10.062, 17.723], [0.913, 10.065, 18.941], [2.866, 8.118, 18.974], [0.923, 8.035, 16.035], [-7.17, 9.108, 13.468], [-4.576, 8.471, 13.415], [-9.115, 7.151, 13.411], [-6.504, 6.521, 13.412], [-3.928, 5.877, 13.412], [-1.324, 5.228, 13.414], [1.276, 4.573, 13.476], [-5.882, 3.914, 13.463], [-3.273, 3.281, 13.467], [-0.678, 2.616, 13.409], [1.937, 1.977, 13.412], [-0.019, 0.02, 13.466], [-6.714, 10.612, 11.297], [-8.014, 6.064, 11.297], [-8.663, 8.663, 11.297], [-6.064, 8.014, 11.297], [-3.465, 7.364, 11.297], [-0.866, 6.714, 11.297], [-2.166, 2.166, 11.297], [-5.414, 5.414, 11.297], [-2.816, 4.765, 11.297], [-0.217, 4.115, 11.297], [2.382, 3.465, 11.297], [0.433, 1.516, 11.297], [-10.179, 8.23, 9.141], [-7.58, 7.58, 9.141], [-8.23, 10.179, 9.141], [-5.631, 9.53, 9.141], [-6.931, 4.981, 9.141], [-4.332, 4.332, 9.141], [-1.733, 3.682, 9.141], [-4.981, 6.931, 9.141], [-2.382, 6.281, 9.141], [0.217, 5.631, 9.141], [-1.083, 1.083, 9.141], [0.866, 3.032, 9.141], [1.949, 1.949, 7.0], [-7.147, 9.096, 7.0], [0.0, 0.0, 7.0], [-9.096, 7.147, 7.0], [-6.497, 6.497, 7.0], [-3.898, 5.848, 7.0], [-1.3, 5.198, 7.0], [-4.548, 8.447, 7.0], [-5.848, 3.898, 7.0], [-3.249, 3.249, 7.0], [-0.65, 2.599, 7.0], [1.3, 4.548, 7.0]]}, "structure_after_dft": {"cell_A": [[3.898, 3.898, 0.0], [-11.695, 7.797, 0.0], [0.0, 0.0, 28.843]], "symbols": ["Bi", "Br", "Bi", "O", "O", "Br", "Bi", "Br", "Bi", "O", "O", "Br", "Bi", "Br", "Bi", "O", "O", "Br", "Bi", "Br", "Bi", "O", "O", "Br", "Bi", "Br", "Bi", "O", "O", "Br", "Rh", "Rh", "Rh", "Rh", "Rh", "Rh", "Rh", "Rh", "Rh", "Rh", "Rh", "Rh", "Rh", "Rh", "Rh", "Rh", "Rh", "Rh", "Rh", "Rh", "Rh", "Rh", "Rh", "Rh", "Rh", "Rh", "Rh", "Rh", "Rh", "Rh", "Rh", "Rh", "Rh", "Rh", "Rh", "Rh", "Rh", "Rh", "Rh", "Rh", "Rh", "Rh", "Rh", "Rh", "Rh", "Rh", "Rh", "Rh"], "positions_A": [[-6.865, 12.029, 20.154], [-4.91, 13.958, 21.739], [-4.919, 13.988, 17.647], [-6.87, 13.973, 18.904], [-4.926, 12.015, 18.882], [-6.94, 12.013, 16.03], [-2.977, 8.129, 20.133], [-1.03, 10.085, 21.724], [-1.014, 10.061, 17.633], [-2.961, 10.078, 18.862], [-1.019, 8.123, 18.882], [-2.919, 8.101, 16.024], [-2.97, 12.019, 20.131], [-1.013, 13.968, 21.723], [-1.036, 13.98, 17.63], [-2.973, 13.978, 18.878], [-1.019, 12.035, 18.861], [-2.991, 12.085, 16.022], [0.921, 4.22, 20.165], [2.876, 6.176, 21.752], [2.867, 6.169, 17.656], [0.924, 6.173, 18.905], [2.872, 4.224, 18.903], [0.953, 4.252, 16.072], [0.932, 8.13, 20.157], [2.862, 10.084, 21.74], [2.89, 10.076, 17.651], [0.916, 10.069, 18.885], [2.876, 8.127, 18.906], [0.92, 8.057, 16.035], [-7.165, 9.105, 13.509], [-4.568, 8.47, 13.468], [-9.108, 7.153, 13.46], [-6.509, 6.513, 13.469], [-3.929, 5.873, 13.46], [-1.315, 5.229, 13.462], [1.268, 4.562, 13.523], [-5.876, 3.914, 13.511], [-3.261, 3.283, 13.509], [-0.675, 2.616, 13.457], [1.94, 1.976, 13.46], [-0.011, 0.027, 13.508], [-6.714, 10.612, 11.336], [-8.014, 6.064, 11.336], [-8.663, 8.663, 11.336], [-6.064, 8.014, 11.336], [-3.465, 7.364, 11.336], [-0.866, 6.714, 11.336], [-2.166, 2.166, 11.336], [-5.414, 5.414, 11.336], [-2.816, 4.765, 11.336], [-0.217, 4.115, 11.336], [2.382, 3.465, 11.336], [0.433, 1.516, 11.336], [-10.179, 8.23, 9.199], [-7.58, 7.58, 9.199], [-8.23, 10.179, 9.199], [-5.631, 9.53, 9.199], [-6.931, 4.981, 9.199], [-4.332, 4.332, 9.199], [-1.733, 3.682, 9.199], [-4.981, 6.931, 9.199], [-2.382, 6.281, 9.199], [0.217, 5.631, 9.199], [-1.083, 1.083, 9.199], [0.866, 3.032, 9.199], [1.949, 1.949, 7.059], [-7.147, 9.096, 7.059], [0.0, 0.0, 7.059], [-9.096, 7.147, 7.059], [-6.497, 6.497, 7.059], [-3.898, 5.848, 7.059], [-1.3, 5.198, 7.059], [-4.548, 8.447, 7.059], [-5.848, 3.898, 7.059], [-3.249, 3.249, 7.059], [-0.65, 2.599, 7.059], [1.3, 4.548, 7.059]]}}, {"contact_thickness": "5 planes", "contact_strains": [0.0293, -0.0095], "area_A2": 75.99, "weight": 0.5, "values": {"electron_barrier_eV": -0.426, "hole_barrier_eV": 3.419, "work_function_of_slab_underside_eV": 5.26, "vacuum_level_change_on_adding_sheet_eV": -0.761, "rigid_work_of_separation_J_per_m2": 0.633, "spacing_between_outer_planes_A": 2.558}, "largest_force_eV_per_A": 0.011, "structure_from_learned_potential": {"cell_A": [[3.898, 3.898, 0.0], [-11.695, 7.797, 0.0], [0.0, 0.0, 31.029]], "symbols": ["Bi", "Br", "Bi", "O", "O", "Br", "Bi", "Br", "Bi", "O", "O", "Br", "Bi", "Br", "Bi", "O", "O", "Br", "Bi", "Br", "Bi", "O", "O", "Br", "Bi", "Br", "Bi", "O", "O", "Br", "Rh", "Rh", "Rh", "Rh", "Rh", "Rh", "Rh", "Rh", "Rh", "Rh", "Rh", "Rh", "Rh", "Rh", "Rh", "Rh", "Rh", "Rh", "Rh", "Rh", "Rh", "Rh", "Rh", "Rh", "Rh", "Rh", "Rh", "Rh", "Rh", "Rh", "Rh", "Rh", "Rh", "Rh", "Rh", "Rh", "Rh", "Rh", "Rh", "Rh", "Rh", "Rh", "Rh", "Rh", "Rh", "Rh", "Rh", "Rh", "Rh", "Rh", "Rh", "Rh", "Rh", "Rh", "Rh", "Rh", "Rh", "Rh", "Rh", "Rh"], "positions_A": [[-6.878, 12.013, 22.428], [-4.917, 13.943, 24.019], [-4.94, 13.975, 19.92], [-6.883, 13.961, 21.167], [-4.936, 12.01, 21.136], [-6.953, 12.017, 18.222], [-2.984, 8.119, 22.389], [-1.039, 10.071, 23.988], [-1.027, 10.059, 19.894], [-2.972, 10.071, 21.106], [-1.029, 8.115, 21.116], [-2.901, 8.088, 18.22], [-2.977, 12.013, 22.395], [-1.018, 13.95, 23.993], [-1.043, 13.976, 19.9], [-2.98, 13.97, 21.13], [-1.029, 12.024, 21.105], [-3.022, 12.102, 18.225], [0.906, 4.212, 22.441], [2.858, 6.164, 24.029], [2.859, 6.158, 19.946], [0.908, 6.157, 21.158], [2.859, 4.211, 21.167], [0.937, 4.229, 18.239], [0.91, 8.12, 22.417], [2.844, 10.078, 24.01], [2.875, 10.055, 19.909], [0.91, 10.06, 21.126], [2.862, 8.111, 21.159], [0.921, 8.025, 18.219], [-7.168, 9.106, 15.658], [-4.575, 8.469, 15.602], [-9.112, 7.148, 15.598], [-6.502, 6.519, 15.599], [-3.927, 5.876, 15.599], [-1.322, 5.227, 15.601], [1.279, 4.572, 15.665], [-5.88, 3.912, 15.652], [-3.271, 3.279, 15.657], [-0.676, 2.614, 15.596], [1.939, 1.976, 15.599], [-0.018, 0.018, 15.655], [-6.714, 10.612, 13.496], [-8.014, 6.064, 13.496], [-8.663, 8.663, 13.496], [-6.064, 8.014, 13.496], [-3.465, 7.364, 13.496], [-0.866, 6.714, 13.496], [-2.166, 2.166, 13.496], [-5.414, 5.414, 13.496], [-2.816, 4.765, 13.496], [-0.217, 4.115, 13.496], [2.382, 3.465, 13.496], [0.433, 1.516, 13.496], [-10.179, 8.23, 11.309], [-7.58, 7.58, 11.309], [-8.23, 10.179, 11.309], [-5.631, 9.53, 11.309], [-6.931, 4.981, 11.309], [-4.332, 4.332, 11.309], [-1.733, 3.682, 11.309], [-4.981, 6.931, 11.309], [-2.382, 6.281, 11.309], [0.217, 5.631, 11.309], [-1.083, 1.083, 11.309], [0.866, 3.032, 11.309], [1.949, 1.949, 9.131], [-7.147, 9.096, 9.131], [0.0, 0.0, 9.131], [-9.096, 7.147, 9.131], [-6.497, 6.497, 9.131], [-3.898, 5.848, 9.131], [-1.3, 5.198, 9.131], [-4.548, 8.447, 9.131], [-5.848, 3.898, 9.131], [-3.249, 3.249, 9.131], [-0.65, 2.599, 9.131], [1.3, 4.548, 9.131], [2.382, 3.465, 7.0], [-6.714, 10.612, 7.0], [0.433, 1.516, 7.0], [-8.663, 8.663, 7.0], [-6.064, 8.014, 7.0], [-3.465, 7.364, 7.0], [-0.866, 6.714, 7.0], [-8.014, 6.064, 7.0], [-5.414, 5.414, 7.0], [-2.816, 4.765, 7.0], [-0.217, 4.115, 7.0], [-2.166, 2.166, 7.0]]}, "structure_after_dft": {"cell_A": [[3.898, 3.898, 0.0], [-11.695, 7.797, 0.0], [0.0, 0.0, 31.029]], "symbols": ["Bi", "Br", "Bi", "O", "O", "Br", "Bi", "Br", "Bi", "O", "O", "Br", "Bi", "Br", "Bi", "O", "O", "Br", "Bi", "Br", "Bi", "O", "O", "Br", "Bi", "Br", "Bi", "O", "O", "Br", "Rh", "Rh", "Rh", "Rh", "Rh", "Rh", "Rh", "Rh", "Rh", "Rh", "Rh", "Rh", "Rh", "Rh", "Rh", "Rh", "Rh", "Rh", "Rh", "Rh", "Rh", "Rh", "Rh", "Rh", "Rh", "Rh", "Rh", "Rh", "Rh", "Rh", "Rh", "Rh", "Rh", "Rh", "Rh", "Rh", "Rh", "Rh", "Rh", "Rh", "Rh", "Rh", "Rh", "Rh", "Rh", "Rh", "Rh", "Rh", "Rh", "Rh", "Rh", "Rh", "Rh", "Rh", "Rh", "Rh", "Rh", "Rh", "Rh", "Rh"], "positions_A": [[-6.867, 12.029, 22.336], [-4.91, 13.957, 23.921], [-4.921, 13.988, 19.829], [-6.87, 13.973, 21.087], [-4.928, 12.015, 21.064], [-6.938, 12.017, 18.213], [-2.979, 8.129, 22.314], [-1.032, 10.087, 23.906], [-1.014, 10.06, 19.814], [-2.962, 10.079, 21.041], [-1.021, 8.123, 21.063], [-2.916, 8.104, 18.205], [-2.971, 12.019, 22.312], [-1.015, 13.968, 23.904], [-1.038, 13.981, 19.811], [-2.975, 13.977, 21.059], [-1.019, 12.035, 21.041], [-2.996, 12.085, 18.206], [0.919, 4.219, 22.348], [2.875, 6.174, 23.935], [2.865, 6.168, 19.838], [0.922, 6.172, 21.087], [2.871, 4.224, 21.085], [0.951, 4.251, 18.258], [0.93, 8.129, 22.339], [2.86, 10.084, 23.922], [2.888, 10.075, 19.832], [0.915, 10.069, 21.067], [2.875, 8.126, 21.09], [0.92, 8.054, 18.224], [-7.16, 9.105, 15.694], [-4.57, 8.462, 15.647], [-9.111, 7.153, 15.638], [-6.506, 6.514, 15.646], [-3.926, 5.872, 15.641], [-1.316, 5.227, 15.639], [1.271, 4.559, 15.706], [-5.875, 3.911, 15.692], [-3.26, 3.28, 15.689], [-0.677, 2.616, 15.635], [1.94, 1.978, 15.638], [-0.014, 0.021, 15.69], [-6.714, 10.612, 13.527], [-8.014, 6.064, 13.527], [-8.663, 8.663, 13.527], [-6.064, 8.014, 13.527], [-3.465, 7.364, 13.527], [-0.866, 6.714, 13.527], [-2.166, 2.166, 13.527], [-5.414, 5.414, 13.527], [-2.816, 4.765, 13.527], [-0.217, 4.115, 13.527], [2.382, 3.465, 13.527], [0.433, 1.516, 13.527], [-10.179, 8.23, 11.353], [-7.58, 7.58, 11.353], [-8.23, 10.179, 11.353], [-5.631, 9.53, 11.353], [-6.931, 4.981, 11.353], [-4.332, 4.332, 11.353], [-1.733, 3.682, 11.353], [-4.981, 6.931, 11.353], [-2.382, 6.281, 11.353], [0.217, 5.631, 11.353], [-1.083, 1.083, 11.353], [0.866, 3.032, 11.353], [1.949, 1.949, 9.18], [-7.147, 9.096, 9.18], [0.0, 0.0, 9.18], [-9.096, 7.147, 9.18], [-6.497, 6.497, 9.18], [-3.898, 5.848, 9.18], [-1.3, 5.198, 9.18], [-4.548, 8.447, 9.18], [-5.848, 3.898, 9.18], [-3.249, 3.249, 9.18], [-0.65, 2.599, 9.18], [1.3, 4.548, 9.18], [2.382, 3.465, 7.05], [-6.714, 10.612, 7.05], [0.433, 1.516, 7.05], [-8.663, 8.663, 7.05], [-6.064, 8.014, 7.05], [-3.465, 7.364, 7.05], [-0.866, 6.714, 7.05], [-8.014, 6.064, 7.05], [-5.414, 5.414, 7.05], [-2.816, 4.765, 7.05], [-0.217, 4.115, 7.05], [-2.166, 2.166, 7.05]]}}], "notes_on_the_results": {"notes": ["in the slab's own method the sheet's conduction edge lies at −0.25 eV from the Fermi level, so with 0.1 eV of smearing electrons enter that band and hold the Fermi level there; the electron barrier uses HSE06's edge with its spin–orbit shift, which lies at −0.18 eV from that one", "a negative electron barrier means that there is none, and its size is overstated, by up to 0.18 eV, since in the slab's own method, which has no spin–orbit coupling, that band begins to fill so much later", "some of the sheet's atoms lie about a bond's length from the contact's, so mixed states may lie in its gap"]}, "run_times": ["starting structure from the learned potential PET-MAD, 2 runs (78 to 90 atoms): 53 to 73 s each on 16 vCPUs (AMD EPYC).", "r²SCAN+rVV10 relaxation in our DFT code, 2 runs (78 to 90 atoms): 763 to 857 s each on 16 vCPUs (AMD EPYC, Intel Xeon).", "r²SCAN+rVV10 single point in our DFT code, 2 runs (78 to 90 atoms): 146 to 257 s each on 60 vCPUs (AMD EPYC, Intel Xeon).", "r²SCAN+rVV10 single points on the whole and its two parts in our DFT code, 2 runs (78 to 90 atoms): 190 to 241 s each on 16 vCPUs (AMD EPYC).", "HSE06 run on the free sheet of BiOBr for its spin–orbit shifts, without the coupling, started from r²SCAN, in our DFT code (6 atoms): 557 s on 16 vCPUs (Intel Xeon).", "HSE06 run on the free sheet of BiOBr for its spin–orbit shifts, with the coupling, started from r²SCAN, in our DFT code (6 atoms): 3,389 s on 16 vCPUs (Intel Xeon)."]}